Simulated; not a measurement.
{"formula": "Ba3ZnW2O9", "space_group": "C2", "property": "effective masses", "method": {"name": "r²SCAN+U without spin–orbit coupling or phonons, as the bare bands' conductivity masses, averaged over each edge's carriers at 300 K", "program": "The DFT code and BoltzTraP2 26.3.1"}, "notes": ["A carrier's mass is the harmonic mean over directions.", "The distance to the next band is the least at one k-point, among the states within 0.1 eV of the edge.", "Spin–orbit coupling on its heavy atoms can change the masses markedly.", "The moments are held in their order, which a real crystal may have lost at 300 K. Another order, even of nearly the same energy, can halve or double a heavy mass.", "Values are capped at 50 mₑ. A heavier mass is only rough, and the interpolation's noise can make it far too light.", "These masses can depend strongly on the U, and with the same U two codes differed by a quarter in one of our tests. Real carriers in such a crystal may hop as small polarons, which are left out.", "The remaining notes are on the crystal's structure and ground state.", "The gap in r²SCAN+U may be too narrow, but a U on Mo or W can also open a gap in a crystal that is really a metal.", "The magnetic orders were compared without spin–orbit coupling, which is strong on W, and can change which is lowest.", "r²SCAN+U can choose the wrong magnetic order, or give one to a crystal that really has none.", "A U can give moments to a compound with one d electron that really has none, as it does the metal SrVO₃, and VO₂, whose ions really pair.", "With a U, an order of the d orbitals can distort a crystal far more than it really does."], "caution": "Some of these results are doubtful; see the notes after them.", "values": {"electron_mass_mₑ": 1.7, "electron_masses_by_direction_mₑ": {"along b": 0.63, "at 23° from [101]": 7.6, "at 3° from [10−1]": "over 50"}, "electron_density_of_states_mass_mₑ": 4.5, "effective_density_of_conduction_states_at_300_K_per_cm3": 2.4e+20, "distance_to_the_next_conduction_band_of_its_spin_eV": 0.42, "hole_mass_mₑ": 3.9, "hole_masses_by_direction_mₑ": {"along b": 2.7, "at 21° from [10−1]": 4.8, "along [101]": 5.4}, "hole_density_of_states_mass_mₑ": 3.1, "effective_density_of_valence_states_at_300_K_per_cm3": 1.3e+20, "distance_to_the_next_valence_band_of_its_spin_eV": 0.12}, "structure": {"cell": {"a": 10.057, "b": 5.728, "c": 7.068, "beta": 90.81}, "sites": [["Ba", "2a", 0, 0, 0], ["Ba", "4c", 0.1667, 0.5058, 0.3411], ["Zn", "2b", 0, 0.9978, 0.5], ["W", "4c", 0.166, 0.5041, 0.8288], ["O", "2a", 0, 0.503, 0], ["O", "4c", 0.0869, 0.7494, 0.676], ["O", "4c", 0.0879, 0.2665, 0.6823], ["O", "4c", 0.1724, 0.0101, 0.3259], ["O", "4c", 0.2471, 0.7336, 0.0018]], "relaxed_in": "r²SCAN+U (U = 3 eV on W)", "starting_structure": "a calculated one from the Alexandria database"}, "ground_state": {"method": "r²SCAN+U", "program": "dft", "energy_above_hull_meV_per_atom": 46, "magnetic_order": "antiferromagnetic"}, "notes_on_the_results": {"notes": ["Electrons: 0.63 mₑ along b, 7.63 at 23° from [101] and 72 at 3° from [10−1], with a harmonic mean of 1.73. Their density-of-states mass, with all bands and valleys, is 4.50 mₑ. At the edge's own wavevector, the next band of its spin lies 0.50 eV higher. Among the states within 0.1 eV of the edge, that vertical distance falls to about 0.42 eV.", "The magnetic cell is twice as large as the crystal's primitive cell. That folds the bands, so the next band can be the same one, brought from another wavevector.", "The remaining notes are on the crystal's structure and ground state.", "The crystal's relaxation began in space group P-3m1 with 15 atoms in the primitive cell, and didn't keep that symmetry.", "The lowest calculated mixture of competing phases rests on the fitted energy of W, with which that metal's compounds are usually off by 0.1 eV for each of its atoms, and seldom by over 0.3. Alloys and other metal-rich compounds of W are left out in r²SCAN+U, and one of them might lower the mixture."], "on_the_method": {"known_error": "We have no test on magnets or on bands as narrow as its holes', whose masses depend strongly on the functional and the U, and whose real carriers often hop as small polarons."}}, "run_times": {"this_property": ["r²SCAN+U single point with band energies, 6 runs (30 atoms, 120 k-points, spin-polarised): from 37 s (bands at 1 k-point) to 4.7 min (bands at 320 k-points) on 16 vCPUs (AMD EPYC), summing to 17 min.", "BoltzTraP2, band interpolation and Boltzmann transport (30 atoms, 8 bands, 517 irreducible k-points): 4 s on 4 vCPUs (AMD EPYC).", "Together these used 4.6 vCPU-hours."]}}